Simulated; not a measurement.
{"formula": "AgGaSe2", "space_group": "I-42d", "property": "electronic permittivity and Born charges", "method": {"name": "HSE06 perturbation theory, with the ions held, on the structure from r²SCAN+rVV10", "program": "dft", "known_error": "In our tests of HSE06 on 19 crystals without moments, the electronic permittivity was typically 2% from the measured one, and at worst 35% too low."}, "notes": ["Those differ slightly, which adds to the error of any difference between the runs, and can by itself fail a check.", "The indices and the reflectance, at normal incidence, hold well below the gap and above the vibrations, and the polarisability is by Clausius and Mossotti's relation. A single permittivity is a mean over directions, and the single index and the reflectance follow from the mean electronic permittivity. The principal indices are listed lowest first, and the birefringence is their spread.", "Tensors have x along a and y in the plane of a and b, and a Born tensor is that of the atom at its site's listed position, with a row for each direction of the field.", "The structure's stability wasn't tested in HSE06.", "The remaining notes are on the crystal's structure and ground state.", "r²SCAN+rVV10 puts Cu's and Ag's filled d levels too high, so such a compound's gap is typically 0.6 to 1.1 eV too narrow, and can close."], "caution": "Some of these results are doubtful; see the notes after them.", "values": {"electronic_permittivity": 6.99, "refractive_index": 2.64, "principal_refractive_indices": [2.622, 2.655, 2.655], "birefringence": 0.034, "reflectance_below_the_gap": 0.204, "electronic_polarisability_Å3_per_formula_unit": 15.6, "electronic_permittivity_tensor": [[7.05, 0, 0], [0, 7.05, 0], [0, 0, 6.87]], "born_charges_e": [{"site": "Ag", "mean": 1.16, "tensor": [[1.26, -0.05, 0], [0.05, 1.26, 0], [0, 0, 0.97]]}, {"site": "Ga", "mean": 2.72, "tensor": [[2.66, -0.33, 0], [0.33, 2.66, 0], [0, 0, 2.83]]}, {"site": "Se", "mean": -1.94, "tensor": [[-1.75, 0, 0], [0, -2.18, 0.72], [0, 0.62, -1.9]]}]}, "measured": ["The measured refractive index is 2.684, for light of 1,045 nm polarised along c (quoted by Sun et al., Molecules, 2023).", "The measured refractive index is 2.704, for light of 1,045 nm polarised in the basal plane (quoted by Sun et al., Molecules, 2023).", "An index that is measured with visible or near-infrared light lies above its long-wavelength limit, and the more so the nearer the light is to the gap.", "Measured: electronic permittivity 6.8 (298 K).", "Measured: electronic permittivity 6.8 (chalcopyrite).", "Measured: refractive index 2.8 (chalcopyrite).", "Measured: refractive index 2.57 (chalcopyrite).", "Measured: refractive index 2.6 (chalcopyrite, mid-infrared).", "Measured: size of the birefringence 0.033 (single crystal, negative uniaxial).", "Measured: size of the birefringence 0.033 (single crystal, negative (ne < no)).", "Measured: size of the birefringence 0.0328 (ne < no)."], "structure": {"cell": {"a": 5.989, "c": 10.916}, "sites": [["Ag", "4a", 0, 0, 0], ["Ga", "4b", 0, 0, 0.5], ["Se", "8d", 0.2813, 0.25, 0.125]], "relaxed_in": "r²SCAN+rVV10", "starting_structure": "a calculated one from the Open Quantum Materials Database"}, "ground_state": {"method": "r²SCAN+rVV10", "program": "dft", "energy_above_hull_meV_per_atom": 0, "magnetic_order": "none"}, "notes_on_the_results": {"notes": ["The field's k-mesh was a little too coarse. So HSE06's response is corrected by two thirds of the change that r²SCAN shows from that mesh to a converged one, since HSE06's electronic permittivity changed by about that share in our tests. Uncorrected, the mean electronic permittivity is 6.90.", "Where the gap without exact exchange is narrow or closed, as it is here, HSE06's electronic permittivity can be far off.", "The remaining notes are on the crystal's structure and ground state.", "The crystal's relaxation began in space group Cc with 8 atoms in the primitive cell, and ended within 0.03 Å of the higher symmetry of space group I-42d.", "An estimate puts this formula's other structure higher. It rests on a stored DFT result in the DFT code's r²SCAN+rVV10."]}, "run_times": {"this_property": ["HSE06 single point (8 atoms, 36 k-points): 22 s on 16 vCPUs (AMD EPYC).", "HSE06 DFPT permittivity and Born charges with their ground state (8 atoms, 36 k-points): 16 min on 16 vCPUs (AMD EPYC).", "HSE06 DFPT permittivity and Born charges with their ground state (8 atoms, 160 k-points): 44 min on 32 vCPUs (AMD EPYC).", "r²SCAN DFPT permittivity and Born charges with their ground state, 2 runs (8 atoms): 58 s (36 k-points) and 4.3 min (160 k-points) on 16 vCPUs (AMD EPYC).", "r²SCAN DFPT permittivity and Born charges with their ground state (8 atoms, 120 k-points, further k-points of its own for the field's response): 81 s on 16 vCPUs (AMD EPYC).", "Together these used 30 vCPU-hours."]}}